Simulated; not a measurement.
{"property": "adsorption energy", "adsorbate": "AlMe3", "adsorbate_name": "trimethylaluminium", "adsorbate_formula": "C3H9Al", "surface": "W(110), with half a layer of O in threefold hollows (2×1)", "series": ["Adsorption of the methylaluminium chlorides on W(110), with half a layer of O in threefold hollows (2×1), changing the number of Cl", "Adsorption of compounds of Al on W(110), with half a layer of O in threefold hollows (2×1), changing the ligands", "Adsorption of the compounds MMe3 on W(110), with half a layer of O in threefold hollows (2×1), changing the central atom M", "Adsorption of AlMe3 on metals with adsorbed O, changing the metal, with its usual cover of O"], "definition": "The energy of the slab with one adsorbate, less those of the relaxed clean slab and the free adsorbate, so that a negative one means binding. It has no zero-point, thermal or spin–orbit term.", "method": "Plane-wave PAW DFT, with a dipole correction and Gaussian smearing of 0.2 eV, extrapolated to none. r²SCAN+rVV10 relaxed the slabs at a cutoff of 570 eV with a Γ-centred 3×3 mesh. rev-vdW-DF2 and vdW-DF2 each relaxed the lowest structure and its references again, with no search of its own (so a looser form may be lower in it) and with the slab scaled to its own lattice, at 510 eV (570 for vdW-DF2). The free adsorbate is in a box, at Γ with 0.01 eV of smearing, relaxed from a conformer that the learned potential OrbMol chose. The DFT code's cutoffs are the middle of a smooth edge, and its single points have its search for lower electronic states. The slab's runs have no spin.", "slab": "The slab was cut from the bulk crystal, with 4 atomic layers. The lowest 2 are held at the bulk's places. Its cell has 64 W and 8 O, and one adsorbate on one side, which is 0.88 per nm².", "search": "The learned potential PET-MAD with D3 and another learned potential proposed poses from 240 starts and 48 further moves. DFT took a few steps in 13 trials, and went on to relax 5. The search was for the whole molecule, and didn't look for its reactions, whose products may lie much lower. Starts were put in contact, so a barrier may lie between the gas and a structure here.", "known_errors": "This sort of face wasn't checked against measurements. On others r²SCAN+rVV10 mostly bound small adsorbates too strongly, with mean errors of 23% for atoms, radicals and CO on bare metals, 31% for other molecules there and 41% on bare conducting compounds. Against the RPA on its own structures, on Cu, Ru, Mo and TiN, r²SCAN+rVV10 bound molecules more strongly by 0.42 eV on average (44%, in 38 cases), and atoms and radicals by 0.45 eV (12%, in 17). rev-vdW-DF2 did so by 21% and 13%. In 70 random cases, two searches that were at least as thorough as this one differed by over 0.05 eV in five (by up to 1.2 eV, or about 50%), and in a sixth only one of them found a minimum with the molecule whole. So a lower structure is missed in a few per cent or more. In 25 cases, 1.3 to 2 times the area moved the energy by 0.02 eV on average (1%), and 0.19 at most. On ten metallic faces two more held layers moved CO's and O's energies by 0.06 eV on average (2%), and by 0.13 at most.", "notes": ["The energies count from a single molecule, but its vapour can be largely dimers or larger clusters, from which it would bind less strongly."], "adsorption_energy_eV": {"r²SCAN+rVV10": -1.35, "rev-vdW-DF2": null, "vdW-DF2": null}, "why_null": {"rev-vdW-DF2": "It didn't keep this form in that functional. It is split into C2H6Al (bonded to the surface's O) and CH3 (bonded to the surface's W). Within the adsorbate 1 Al–C bond opened.", "vdW-DF2": "It didn't keep this form in that functional. It is split into C2H6Al (bonded to the surface's O) and CH3 (bonded to the surface's W). Within the adsorbate 1 Al–C bond opened."}, "the_same_from_half_of_Al2Me6_eV": {"r²SCAN+rVV10": -0.79, "rev-vdW-DF2": null, "vdW-DF2": null}, "lower_product_from_another_start": {"about": "So in r²SCAN+rVV10 the whole adsorbate is at best metastable. The barrier to this wasn't calculated and may be high, and other products may lie lower.", "binding": "It is split into C2H6Al (bonded to the surface's O) and CH3 (bonded to the surface's W). Within the adsorbate 1 Al–C bond opened.", "energy_from_the_same_zero_eV": {"r²SCAN+rVV10": -2.45, "rev-vdW-DF2": -2.14, "vdW-DF2": -1.59}}, "log10_of_the_desorption_rate_per_s": {"about": "Only an estimate, which takes the binding energy for the barrier. Its prefactor of 1e16 per second is assumed, and could be off by two or three powers of ten. Each 0.1 eV of error in the energy is about another, and r²SCAN+rVV10 mostly binds too strongly, so the true rate is probably higher. A reaction may come first.", "150 °C": {"r²SCAN+rVV10": 0}, "300 °C": {"r²SCAN+rVV10": 4}}, "in_r²SCAN+rVV10": {"geometry": {"about": "A bond here is a distance within 0.4 Å of the sum of two covalent radii, or 0.3 Å with H.", "binding": "1 of its C is bonded to 1 W of the surface; its Al is bonded to 1 O of the surface; 1 of its H is bonded to 1 W of the surface.", "bonds_to_the_surface": {"adsorbate C (which had bonds to 1 Al and 3 H) to surface W (which had 1 O among its neighbours)": {"ang": [2.3], "bond_index_ICOBI": [0.46]}, "adsorbate Al (which had bonds to 3 C) to surface O (which had bonds to 3 W)": {"ang": [1.85], "bond_index_ICOBI": [0.48]}, "adsorbate H (which had bonds to 1 C) to surface W (which had 1 O among its neighbours)": {"ang": [2.22], "bond_index_ICOBI": [0.05]}}, "height_of_its_lowest_C_over_the_outermost_O_ang": 1.29, "its_most_changed_bonds_free_and_adsorbed_ang": {"Al–C": [[1.953, 2.203], [1.953, 1.948], [1.953, 1.958]], "C–H": [[1.095, 1.121], [1.095, 1.107], [1.092, 1.095], [1.095, 1.093]]}, "angles_free_and_adsorbed_deg": {"at its bonded Al": [[120.0, 120.0, 120.0], [99.9, 110.8, 121.4]]}, "largest_move_in_the_slab_but_for_H_ang": {"W": 0.25}, "shortest_distance_to_its_periodic_images_ang": 6.06}, "parts_of_the_energy_eV": {"straining_the_slab": 0.64, "straining_the_adsorbate": 1.64, "between_its_periodic_images_without_the_slab": -0.01, "joining_the_two_in_those_shapes": -3.62}, "rVV10's_term_within_the_whole_eV": -0.52, "bader_charges_e": {"net_on_the_adsorbate's_atoms": 0.29, "at_its_closest_bonds_before_and_after": {"adsorbate C (which had bonds to 1 Al and 3 H)": [-0.75, -0.7], "adsorbate Al (which had bonds to 3 C)": [2.35, 2.42], "surface O (which had bonds to 3 W)": [-1.14, -1.39], "adsorbate H (which had bonds to 1 C)": [-0.01, 0.01]}}, "dipole_of_the_free_adsorbate_debye": 0.0, "work_function_clean_and_covered_eV": [5.13, 4.83], "d_band_centre_of_the_clean_site_from_the_fermi_level_eV": {"W": -0.18}, "structure": {"about": "In Å, from the slab's nearest atom, with z along the outward normal.", "cell_ang": [[10.951, 0.0, 0.0], [-3.65, 10.325, 0.0], [0.0, 0.0, 29.0]], "adsorbate": ["Al -0.87 0.29 1.61", "C -1.65 -1.40 2.22", "H -2.52 -1.78 1.66", "H -1.98 -1.28 3.25", "H -0.90 -2.20 2.21", "C 0.34 1.31 2.74", "H 1.26 0.73 2.92", "H -0.08 1.52 3.73", "H 0.64 2.26 2.30", "C -2.71 1.43 1.20", "H -3.22 2.37 0.87", "H -3.50 0.78 1.58", "H -2.18 1.90 2.05"], "nearest_atoms_of_the_slab": ["O 0.00 0.00 0.00", "W -2.36 1.68 -1.05", "O -0.74 2.69 -0.04", "O -5.48 -0.03 -0.10", "O -4.57 -2.60 -0.11", "W -4.99 1.62 -1.26", "O 0.89 -2.58 -0.09", "W -3.25 4.34 -1.32", "W -1.47 -0.86 -1.35", "O -1.81 5.17 -0.12", "O -6.38 2.56 -0.11", "W -4.08 -0.96 -1.26", "W -3.14 -3.53 -1.25", "W 0.50 1.67 -1.27", "W -0.52 -3.42 -1.29", "W 1.40 -0.93 -1.23", "W -5.87 4.22 -1.25"]}}, "orbital_levels_from_the_vacuum_eV": {"about": "An empty level within 1.2 eV of the vacuum is left out.", "r²SCAN+rVV10": {"free_adsorbate": {"highest_filled": -6.51}}}, "runs_below": "They are those on the slab with its adsorbate, and any that ran out of memory. The references' had like inputs, and are left out with their warnings. The first steps were stopped after six on purpose, which the DFT code can call a failure.", "run_times": ["relaxations with a learned potential, and not DFT (85 atoms): 44 s on one shared H100.", "search for poses with the learned potential PET-MAD-S 1.6.0 and D3 (85 atoms): 620 s on 16 vCPUs (AMD EPYC).", "r²SCAN+rVV10 first steps from several poses in the DFT code, 4 runs (85 atoms): 1,156 to 3,520 s each on 8 vCPUs (AMD EPYC, Intel Xeon).", "r²SCAN+rVV10 relaxation, 5 runs (85 atoms): 921 to 2,484 s each on 8 vCPUs (AMD EPYC, Intel Xeon).", "r²SCAN+rVV10 single point, 2 runs (85 atoms): 483 to 993 s each on 16 vCPUs (AMD EPYC, Intel Xeon).", "run in the DFT code that needed more memory, 4 runs: 50 to 581 s each on 8 vCPUs (AMD EPYC, Intel Xeon).", "rev-vdW-DF2 relaxation, 2 runs (85 atoms): 817 to 2,853 s each on 8 vCPUs (AMD EPYC, Intel Xeon).", "rev-vdW-DF2 single point, 2 runs (85 atoms): 47 to 68 s each on 16 vCPUs (AMD EPYC).", "vdW-DF2 relaxation, 2 runs (85 atoms): 923 to 974 s each on 16 vCPUs (AMD EPYC, Intel Xeon).", "vdW-DF2 single point, 2 runs (85 atoms): 78 to 413 s each on 16 vCPUs (AMD EPYC, Intel Xeon)."]}